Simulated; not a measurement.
{"formula": "La2Pt4Ge3As", "space_group": "P-4m2", "property": "optical response and colour of a metal", "method": {"name": "r²SCAN", "program": "dft", "known_error": "In our tests on 21 metals, its reflectance near 633 nm missed the measured one by 4 percentage points in the median, but by 19 to 28 in copper, TiN and AuAl₂, and in an earlier test by 38 in VN."}, "notes": ["The spectrum is that of independent particles, without local fields or spin–orbit coupling. The free electrons' damping isn't calculated, but taken as 0.1 eV. The transitions between bands are smeared by 0.1 eV, and their lifetimes, which would smooth peaks and dips, are left out.", "A reflectance is a flat surface's at normal incidence, and the colour is that of its mirror reflection in daylight. They and ε are means over polarisations. The film is free-standing and has that mean ε, and the sunlight is AM1.5G. The sphere is far smaller than the wavelength, and a value for a range is a mean over photon energy.", "r²SCAN misplaces the f levels of La, so the transitions from or to them are unreliable.", "The lowest plasmon is taken as the first energy at which ε₁ rises through zero with an ε₂ under 2, or under 5 if that zero is sharp. The strongest peak of energy loss can lie far higher. Over 8 eV ε₁ often grazes zero, so the plasmon can be many eV wide, and another zero could have counted. Its energy hasn't been tested against measurement."], "values": {"unscreened_plasma_energy_of_free_electrons_eV": 4.24, "least_unscreened_plasma_energy_over_polarisations_eV": 2.37, "polarisation_of_plasmon_and_onset": "across c", "lowest_plasmon_eV": 15.43, "interband_onset_eV": null, "reflectance_percent": {"450 nm": 41, "550 nm": 49, "633 nm": 49, "650 nm": 50}, "permittivity_at_633_nm": {"ε1": -0.15, "ε2": 15}, "interband_ε2": {"0.5 eV": 66, "0.75 eV": 37, "1 eV": 26, "1.25 eV": 19, "1.5 eV": 16, "2 eV": 15, "3 eV": 9.5, "5 eV": 8.7}, "plasmonic_quality_−ε1/ε2_at_633_nm": 0.01, "colour_CIELAB": {"L*": 75, "a*": -1, "b*": 8, "C*": 8}, "sunlight_absorbed_by_an_opaque_piece_percent": 44, "daylight_through_a_10_nm_film_percent": 32, "width_of_hyperbolic_range_eV": 0.0, "absorption_of_a_small_sphere_in_water_um2_per_um3": {"400 to 700 nm": 19, "700 to 1350 nm": 7.4}, "mean_interband_ε2_from_800_to_2500_nm": 29}, "structure": {"cell": {"a": 4.451, "c": 9.89}, "sites": [["La", "2g", 0, 0.5, 0.2527], ["Pt", "1a", 0, 0, 0], ["Pt", "1b", 0.5, 0.5, 0], ["Pt", "2g", 0, 0.5, 0.6207], ["Ge", "1c", 0.5, 0.5, 0.5], ["Ge", "2g", 0, 0.5, 0.8728], ["As", "1d", 0, 0, 0.5]], "relaxed_in": "r²SCAN", "starting_structure": "a calculated one from the Alexandria database"}, "ground_state": {"method": "r²SCAN", "program": "dft", "energy_above_hull_meV_per_atom": 36, "magnetic_order": "none"}, "notes_on_the_results": {"notes": ["The free electrons' plasma energy is 4.24 eV (4.9 across c and 2.4 along c). The plasmon is given for light polarised across c, where the crystal conducts best. That polarisation's ε₁ first rises through zero at 2.70 eV, but with an ε₂ of 11 that is too damped to count as a plasmon. The lowest zero that is sharp, or has little loss, is the plasmon at 15.43 eV.", "For light polarised across c, the ε₂ of the transitions between bands is already over 1 at 0.3 eV, the lowest energy that is looked at, so no onset is given. A clear window, in which it stays under 1 just above the plasmon, is looked for only where the plasmon lies under 5 eV.", "At 633 nm, by axis, ε is −0.40 + 15i across c and 0.36 + 14i along c. Depending on the polarisation, it reflects 50% across c and 48% along c, a contrast of 2 points.", "The absorption of a small sphere of it in water has no strong, clear peak between 0.5 and 5 eV, but rises to 48 μm² per μm³ by 5 eV. The sphere's plasmon needs ε₁ near −3.5 and a small ε₂.", "From 5.39 eV to 6.53 eV, ε₁ is negative for one polarisation and positive for another, and that is the widest of several such stretches. But to count as hyperbolic it has to be larger in size than ε₂ in both, and no such range is 0.05 eV wide. Within that stretch it comes nearest at 6.23 eV, where ε is 0.73 + 8.4i across c and −0.67 + 7.6i along c."]}, "run_times": {"this_property": ["r²SCAN single point with independent-particle optics (10 atoms, 294 k-points, 147-point k-mesh for the optics, 179 bands, k·p interpolation between the k-points): 1.8 min on 4 vCPUs (AMD EPYC)."]}}